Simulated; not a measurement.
{"formula": "LiNbSeS", "space_group": "P-3m1", "property": "band gap", "method": {"name": "HSE06, without phonons or spin–orbit coupling, but for the values that name the coupling", "program": "dft", "known_error": "In our tests on 150 semiconductors to which it gave 1 to 4 eV, HSE06 missed the measured gap by 0.3 eV on average, and was up to about 1 eV too narrow in ionic ones."}, "notes": ["HSE06's band edges were sought on its k-mesh, at points where the ground state's bands lie at or near their edges, and where its own levels pointed to a narrower gap. So a place that symmetry doesn't fix is usually taken from those bands, and is only rough.", "Coordinates of k are in the reciprocal axes of the conventional cell."], "values": {"band_gap_eV": 1.02, "gap_type": "indirect", "valence_top_at": "Γ", "conduction_bottom_at": "near k = (0.18, 0.18, 0)", "least_direct_gap_eV": 1.8, "least_direct_gap_at": "H", "band_gap_with_spin_orbit_eV": 1.02}, "structure": {"cell": {"a": 3.444, "c": 13.25}, "sites": [["Li", "1a", 0, 0, 0], ["Li", "1b", 0, 0, 0.5], ["Nb", "2c", 0, 0, 0.2397], ["Se", "2d", "1/3", "2/3", 0.3674], ["S", "2d", "1/3", "2/3", 0.1235]], "relaxed_in": "r²SCAN", "starting_structure": "a calculated one from the Open Quantum Materials Database"}, "ground_state": {"method": "r²SCAN", "program": "dft", "energy_above_hull_meV_per_atom": 10, "band_gap_eV": 0.72, "magnetic_order": "none"}, "notes_on_the_results": {"notes": ["Spin–orbit coupling doesn't change the gap in r²SCAN on this structure, and so is taken not to change HSE06's."]}, "run_times": {"this_property": ["HSE06 single point with band energies (8 atoms, 144 k-points, bands at 6 k-points): 29 s on 16 vCPUs (Intel Xeon).", "HSE06 single point (8 atoms, 144 k-points): 22 s on 16 vCPUs (Intel Xeon).", "r²SCAN+SOC single point with band energies (8 atoms, 144 k-points, with a search for the band edges over many further k-points): 10 s on 16 vCPUs (Intel Xeon).", "Together these used 16 vCPU-minutes.", "Of these, the runs added for a study of the band edges with spin–orbit coupling (methods run: r²SCAN+SOC) used 2.7 vCPU-minutes.", "A calculation may also rest on runs that weren't added for it."]}}